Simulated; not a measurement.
{"formula": "CaCo6Sb4", "space_group": "P-6m2", "property": "plasma frequency and Fermi velocity", "method": {"name": "r²SCAN", "program": "The DFT code and BoltzTraP2 26.3.1", "known_error": "In our tests on 28 metals, its plasma frequencies missed the measured ones by 13% in the median and were mostly too high, most of all in the magnets Fe and FeSn, at 1.7 and 2.6 times the measured."}, "notes": ["BoltzTraP2 interpolated the bands from 108 irreducible k-points. The sums over the Fermi surface are at 300 K, without spin–orbit coupling. The plasma frequency is Drude's, unscreened. All electrons are taken to have one mean free path λ, which isn't calculated. Correlations that make electrons heavier are left out.", "These are the figures of the magnetic order that is given, and can change much with that order.", "The remaining notes are on the crystal's structure and ground state.", "r²SCAN puts the magnetic metals Cr, Fe and Co too low in energy beside many of their compounds, so one that has been made can seem unstable, most of all where that element is among its competing phases.", "r²SCAN can give a metal moments that are too large, or that the real one lacks, and can choose the wrong order."], "caution": "The crystal's structure or ground state is in some doubt; see the notes after the results.", "values": {"plasma_frequency_eV": 3.18, "rms_fermi_velocity_1e5_m_per_s": 4.21, "resistivity_times_mean_free_path_1e-16_ohm_m2": 23.7, "lowest_plasma_frequency_eV": 2.78, "highest_plasma_frequency_eV": 3.86, "resistivity_times_mean_free_path_along_best_axis_1e-16_ohm_m2": 14.9, "resistivity_times_mean_free_path_along_worst_axis_1e-16_ohm_m2": 33.6, "spin_polarisation_of_current_percent": 73}, "structure": {"cell": {"a": 7.189, "c": 4.038}, "sites": [["Ca", "1a", 0, 0, 0], ["Co", "3j", 0.5449, 0.4551, 0], ["Co", "3k", 0.2121, 0.7879, 0.5], ["Sb", "1c", "1/3", "2/3", 0], ["Sb", "3k", 0.8162, 0.1838, 0.5]], "relaxed_in": "r²SCAN", "starting_structure": "a calculated one from the Alexandria database"}, "ground_state": {"method": "r²SCAN", "program": "dft", "energy_above_hull_meV_per_atom": 241, "magnetic_order": "ferromagnetic", "kind_of_order_is_decided_in_this_method": false}, "notes_on_the_results": {"notes": ["The plasma frequency is 2.78 eV in the ab plane and 3.86 along c, with a root mean square of 3.18.", "The resistivity times λ is 33.6 × 10⁻¹⁶ Ω m² in the ab plane and 14.9 along c, with a harmonic mean of 23.7.", "The mean plasma frequency is 2.95 eV for the majority spin and 1.17 eV for the minority spin, which add in squares. In these sums the two spins have 0.15 and 0.21 states per eV and atom, with root-mean-square velocities of 6.00 and 2.05 × 10⁵ m/s. With one relaxation time, the current's spin polarisation is 73%, in favour of the majority spin.", "The remaining notes are on the crystal's structure and ground state.", "The magnetic order is undecided, since the lowest states are too close to rank with confidence."]}, "run_times": {"this_property": ["r²SCAN single point with band energies, 3 runs (11 atoms, 576 k-points, spin-polarised): from 44 s (bands at 56 k-points) to 75 s (bands at 320 k-points) on 16 vCPUs (Intel Xeon), summing to 3.2 min.", "BoltzTraP2, band interpolation and Boltzmann transport, 2 runs (11 atoms, 14 bands): 11 s (56 irreducible k-points) and 11 s (108 irreducible k-points) on 4 vCPUs (AMD EPYC).", "Together these used 52 vCPU-minutes."]}}